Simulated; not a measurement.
{"formula": "CsRu(NH3)6(ClO4)2Cl2", "space_group": "R-3", "property": "magnetic ordering temperature, exchange couplings and magnons", "method": {"name": "r²SCAN+rVV10 fit to collinear orders' energies, with a classical Monte Carlo", "program": "The DFT code and UppASD 6.0.2", "known_error": "On insulators in our tests, it came within a quarter of the measured ordering temperature for 8 of 17, and was mostly too high."}, "notes": ["These values belong to the calculated collinear order, which may well not be the real one, and another order would have others.", "The couplings are from the energies of collinear orders, with the relaxed crystal held. 6 runs were made, in cells of up to 76 atoms. The k-meshes have 24 to 32 points.", "The remaining notes are on the crystal's structure and ground state.", "Without a U, the gap in r²SCAN+rVV10 of a compound with moments on an open d shell can be several times too narrow.", "r²SCAN+rVV10 can choose the wrong magnetic order, or give one to a crystal that really has none."], "caution": "The crystal's structure or ground state is in some doubt; see the notes after the results.", "values": {"curie_temperature_K": null}, "structure": {"cell": {"a": 7.268, "c": 27.023}, "sites": [["Cs", "3a", 0, 0, 0], ["Ru", "3b", 0, 0, 0.5], ["O", "6c", 0, 0, 0.3655], ["O", "18f", 0.0687, 0.2125, 0.7062], ["N", "18f", 0.0614, 0.5757, 0.1227], ["H", "18f", 0.0332, 0.3307, 0.5507], ["H", "18f", 0.0725, 0.5371, 0.8598], ["H", "18f", 0.0666, 0.5149, 0.0891], ["Cl", "6c", 0, 0, 0.1295], ["Cl", "6c", 0, 0, 0.3118]], "relaxed_in": "r²SCAN+rVV10", "starting_structure": "a measured one from the Crystallography Open Database"}, "ground_state": {"method": "r²SCAN+rVV10", "program": "dft", "energy_above_hull_meV_per_atom": 403, "magnetic_order": "ferromagnetic", "kind_of_order_is_decided_in_this_method": false}, "notes_on_the_results": {"notes": ["They are fitted to E = −Σ J e·e over pairs of unit vectors, so a positive J favours parallel spins. There are 2 couplings, out to 9.9 Å, which take in those of longer bonds. The fit misses the energies by 0.00 meV per spin, where those energies span 0.01 meV per spin. The spins are Ru 1.0 μB, by the orders' net moments.", "No coupling reaches 0.01 meV, so its spins are as good as free, and there are no values.", "The remaining notes are on the crystal's structure and ground state.", "The magnetic order is undecided, since the lowest states are too close to rank with confidence. The spins lie 7.3 Å or more apart and hardly couple, so they would be paramagnetic at all but the lowest temperatures.", "The ground state leaves out spin–orbit coupling, which is strong on Ru, and can change or remove the moments, and with them the order and any gap."]}, "run_times": {"this_property": ["r²SCAN+rVV10 single point, 6 runs (76 atoms, spin-polarised): from 16 s (32 k-points) to 48 s (24 k-points) on 16 vCPUs, summing to 3.0 min."]}}